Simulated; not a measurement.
{"formula": "RaZrN2", "space_group": "P4/nmm", "property": "refractive index and optical absorption", "method": {"name": "r²SCAN by independent particles, moved to HSE06's gap, without excitons, local fields, phonons or spin–orbit coupling", "program": "dft", "known_error": "In our tests on 54 crystals with direct gaps over 1.2 eV, it missed the refractive index measured below the gap by 3% on average, while Abbe numbers were about a quarter too high, and absorption near the edge was often only half the measured."}, "notes": ["The onsets share the error of HSE06's gap. In our tests on 150 semiconductors to which it gave 1 to 4 eV, HSE06 missed the measured gap by 0.3 eV on average, and was up to about 1 eV too narrow in ionic ones.", "The remaining notes are on the crystal's structure and ground state.", "Nearly all the compounds of Ra from which the hull is built are copies of like elements' compounds, so a missing competing phase is likelier than usual.", "The gap in r²SCAN is typically 20 to 30% too narrow, by our tests."], "caution": "Some of these results are doubtful; see the notes after them.", "structure": {"origin_choice": 2, "cell": {"a": 4.212, "c": 8.61}, "sites": [["Ra", "2c", 0.25, 0.25, 0.3451], ["Zr", "2c", 0.25, 0.25, 0.9161], ["N", "2a", 0.75, 0.25, 0], ["N", "2c", 0.25, 0.25, 0.6855]], "relaxed_in": "r²SCAN", "starting_structure": "a guess, made by putting other elements into another crystal's structure, with its cell estimated from like compounds, by learned potentials and a fit to DFT's volumes"}, "values": {"refractive_index_at_long_wavelengths": 2.53, "electronic_permittivity": 6.42, "refractive_index_at_589_nm": 2.85, "refractive_index_at_589_nm_by_polarisation": {"across c": 2.88, "along c": 2.78}, "birefringence_at_long_wavelengths": 0.111, "birefringence_at_589_nm": 0.1, "abbe_number": null, "onset_of_direct_absorption_at_1_per_μm_eV": 2.04, "onset_above_band_gap_eV": 0.14, "onset_of_direct_absorption_at_10_per_μm_eV": 3.28, "direct_absorption_at_589_nm_per_μm": 3.0, "efficiency_of_an_ideal_solar_cell_0.5_μm_thick_by_direct_absorption_percent": 19.8}, "ground_state": {"method": "r²SCAN", "program": "dft", "energy_above_hull_meV_per_atom": 0, "magnetic_order": "none"}, "notes_on_the_results": {"notes": ["Every transition is moved up by 0.60 eV, which makes the least direct gap 2.03 eV, as in HSE06. The band gap in HSE06 is 1.90 eV, and without phonons nothing is absorbed between the two.", "The transition across r²SCAN's least direct gap, at Z, is allowed: its Kane energy 2|p|²/m is 2.03 eV, as a mean over polarisations (3.0 across c and 0.00 along c). That is summed over the 2 transitions within about 0.03 eV of the lowest.", "Some polarisation reaches 1 per μm at 2.03 eV, and at 2.96 eV all of them do, a spread of 0.93 eV. By axis, it is first reached at 2.03 eV across c and 2.96 eV along c.", "Up to 9 eV, the mean ε₂, smoothed by 0.1 eV, has peaks of 4.5 at 4.1 eV, 8.0 at 5.6 eV and 7.8 at 7.2 eV.", "Light of 589 nm lies above the direct gap, so the index there is the real part of a complex one, which we haven't tested and which can change fast with the wavelength. The mean index rises by 0.0327 from 656 to 486 nm, for an Abbe number of 56.3, which doesn't count, since the crystal absorbs at or near those wavelengths.", "Sunlight (AM1.5G) offers 16.9 mA/cm² above the band gap of 1.90 eV, of which a film 500 nm thick on a mirror, with no reflection at its front, absorbs 13.5 by direct transitions. With only the radiative loss of a perfect absorber with that gap, a film's efficiency would be 19.8%.", "Spin–orbit coupling, which is left out, narrows the least direct gap by 0.13 eV, and may move the onsets by as much."]}, "run_times": {"this_property": ["HSE06 single point with band energies (8 atoms, 128 k-points, bands at 1 k-point): 10 s on 16 vCPUs (AMD EPYC).", "r²SCAN single point with independent-particle optics, 2 runs (8 atoms, 100 k-points): 10 s (1 k-point for the optics, 32 empty bands) and 1.9 min (51 empty bands, k·p interpolation between the k-points) on 4 vCPUs (Intel Xeon).", "Together these used 11 vCPU-minutes."]}}